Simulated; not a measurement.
{"formula": "SrCuGaSi2", "space_group": "I-4m2", "property": "orbital make-up of the electronic states", "method": {"name": "r²SCAN, with Löwdin's projections of the states", "program": "our DFT code", "known_error": "In our tests on 61 crystals, our DFT code and VASP agreed within 0.05 eV on a centre and 1 point on a share nine times in ten, but another choice of orbitals often changes a share by 10 to 60% of itself, and typically moves a centre by 0.1 eV, or by 0.3 for an early metal's d and 0.7 for a metal's p."}, "notes": ["Our DFT code projects the states on free atoms' orbitals, made orthogonal by Löwdin's method, and our own script averages over energy, so counts and shares are approximate.", "A shell's centre is the mean energy of the middle 80% of its filled states, over all its element's atoms, and its marks are the means around their 10% and 90% points. Its count includes its share of the bonds, so a formally empty shell has one too.", "Energies are from the Fermi level, and states are counted down to −12 eV, or −17 for Ga 4s, Ga 4p and Si 3p. A shell may have gaps between its marks, so its centre is a mean and needn't be a level. Weight in a distant band can pull a mark far out, and the centre too.", "Densities of states are of both spins, and are converged to about 5%, except beside narrow peaks and in dips. Those at the Fermi level are averaged over about 0.1 eV, so beside a steep edge they take in its tail.", "The rest of the states lies in shells that aren't named, such as most elements' outer s, or in no orbital, as between the atoms. Most metals' empty p shells aren't projected on, so their neighbours' counts and shares take in part of that weight.", "The empty d shell of Sr is projected on for the shares, and not for the counts.", "The d shell of Sr is wide enough to take in part of the neighbours' states, so its weight at the Fermi level can be too high."], "values": {"filled_shells": {"Cu 3d": {"electrons_per_atom": 9.7, "centre_eV": -3.53, "lower_mark_eV": -4.3, "upper_mark_eV": -2.5}, "Ga 4s": {"electrons_per_atom": 1.1, "centre_eV": -7.47, "lower_mark_eV": -10.9, "upper_mark_eV": -1.7}, "Ga 4p": {"electrons_per_atom": 2.3, "centre_eV": -4.65, "lower_mark_eV": -9.5, "upper_mark_eV": -1.5}, "Si 3p": {"electrons_per_atom": 3.3, "centre_eV": -3.61, "lower_mark_eV": -7.5, "upper_mark_eV": -1.0}}, "states_at_the_fermi_level_per_eV_per_atom": 0.16, "mean_states_per_eV_per_atom_in_ranges_from_the_fermi_level": {"−1.5 to 0 eV": 0.28, "−0.3 to 0 eV": 0.22, "0 to 0.3 eV": 0.14, "0 to 1.5 eV": 0.34}, "shares_at_the_fermi_level_percent": {"Si 3p": 41, "Sr 4d": 14, "Ga 4s": 10, "Ga 4p": 10, "Cu 3d": 8, "the rest": 18}, "states_at_the_fermi_level_per_eV_per_atom_of_its_element": {"Sr 4d": 0.11, "Cu 3d": 0.06, "Ga 4s": 0.077, "Ga 4p": 0.076, "Si 3p": 0.16}}, "structure": {"cell": {"a": 4.289, "c": 10.02}, "sites": [["Sr", "2a", 0, 0, 0], ["Cu", "2c", 0, 0.5, 0.25], ["Ga", "2d", 0, 0.5, 0.75], ["Si", "4e", 0, 0, 0.3807]], "relaxed_in": "r²SCAN", "starting_structure": "a calculated one from the Alexandria database"}, "ground_state": {"method": "r²SCAN", "program": "our DFT code", "energy_above_hull_meV_per_atom": 50, "magnetic_order": "none"}, "notes_on_the_results": {"notes": ["Within 1.5 eV of the Fermi level the density of states, per eV and atom and averaged over about 0.1 eV, is highest (0.50) at +1.30 eV. Within 1.5 eV of the Fermi level it is lowest (0.13) at +0.15 eV."]}, "run_times": {"this_property": ["Our DFT code, r²SCAN single point with density of states, 2 runs (5 atoms, 9×9×9 k-mesh, 17×17×17 k-mesh for the density of states): 43 to 46 s each on 4 vCPUs (AMD EPYC).", "Of these, the runs added for the analysis of the shells (methods run: r²SCAN) used 2.9 vCPU-minutes.", "Of these, the runs added for the analysis of the Fermi level (methods run: r²SCAN) used 3.1 vCPU-minutes.", "A calculation may also rest on runs that weren't added for it."]}}